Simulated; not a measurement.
{"formula": "Zr3Ge", "space_group": "P4_2/n", "property": "electric field gradients and quadrupole couplings", "method": {"name": "r²SCAN", "program": "dft", "known_error": "In our tests on 74 crystals, 83 quadrupole couplings of various elements lay typically 10% from the measured ones, and within 25% four times in five, though small ones can be far off."}, "notes": ["The gradients are for atoms at rest. Vzz is the tensor's principal value of largest size. A coupling is the size of eQVzz/h, for the isotope's tabulated quadrupole moment Q (Stone, IAEA, INDC(NDS)-0833, 2021). A site's number counts its element's sites in the structure's order."], "caution": "Some of these results are doubtful; see the notes after them.", "values": {"sites": {"Zr1": {"Vzz_1e21_V_per_m2": -5.47, "asymmetry": 0.8, "isotope": "91Zr", "quadrupole_coupling_size_MHz": 23.3, "highest_NQR_line_MHz": 6.36}, "Zr2": {"Vzz_1e21_V_per_m2": -6.05, "asymmetry": 0.45, "isotope": "91Zr", "quadrupole_coupling_size_MHz": 25.8, "highest_NQR_line_MHz": 7.45}, "Zr3": {"Vzz_1e21_V_per_m2": 7.7, "asymmetry": 0.49, "isotope": "91Zr", "quadrupole_coupling_size_MHz": 32.8, "highest_NQR_line_MHz": 9.43}, "Ge": {"Vzz_1e21_V_per_m2": 2.27, "asymmetry": 0.75, "Vzz_axis": "towards a neighbouring Zr", "isotope": "73Ge", "quadrupole_coupling_size_MHz": 10.8, "highest_NQR_line_MHz": 1.71}}}, "structure": {"origin_choice": 2, "cell": {"a": 11.108, "c": 5.475}, "sites": [["Zr", "8g", 0.0342, 0.5701, 0.2425], ["Zr", "8g", 0.1106, 0.2229, 0.0287], ["Zr", "8g", 0.1434, 0.6682, 0.7174], ["Ge", "8g", 0.0454, 0.2083, 0.5371]], "relaxed_in": "r²SCAN", "starting_structure": "a calculated one from the Materials Project"}, "ground_state": {"method": "r²SCAN", "program": "dft", "energy_above_hull_meV_per_atom": 8, "magnetic_order": "none"}, "notes_on_the_results": {"notes": ["By Löwdin's projections, Ge's p orbital along the axis of Vzz holds 1.09 electrons, and the two across it 1.11 each on average. These counts move charge from anions to cations, so they compare only between sites with like neighbours, and to about 0.03 electron. In our tests an imbalance of under 0.2 electron followed the gradient poorly.", "At Zr1, Zr2 and Zr3, a coarser mesh of k-points may change the gradient by up to a quarter, or by 0.04 × 10²¹ V/m² where it is small.", "Where the asymmetry is near 1, Vzz's sign and axis say little."]}, "run_times": {"this_property": ["r²SCAN single point with electric field gradients, 2 runs (32 atoms): 19 s (80 k-points) and 31 s (160 k-points) on 16 vCPUs (AMD EPYC).", "r²SCAN single point (32 atoms, 160 k-points): 56 s on 16 vCPUs (AMD EPYC).", "Together these used 28 vCPU-minutes."]}}